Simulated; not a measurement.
{"formula": "Y5Sb4Se", "space_group": "Immm", "property": "optical response and colour of a metal", "method": {"name": "r²SCAN+rVV10", "program": "dft", "known_error": "In our tests on 21 metals, its reflectance near 633 nm missed the measured one by 4 percentage points in the median, but by 19 to 28 in copper, TiN and AuAl₂, and in an earlier test by 38 in VN."}, "notes": ["The spectrum is that of independent particles, without local fields or spin–orbit coupling. The free electrons' damping isn't calculated, but taken as 0.1 eV. The transitions between bands are smeared by 0.1 eV, and their lifetimes, which would smooth peaks and dips, are left out.", "A reflectance is a flat surface's at normal incidence, and the colour is that of its mirror reflection in daylight. They and ε are means over polarisations. The film is free-standing and has that mean ε, and the sunlight is AM1.5G. The sphere is far smaller than the wavelength, and a value for a range is a mean over photon energy.", "The lowest plasmon is taken as the first energy at which ε₁ rises through zero with an ε₂ under 2, or under 5 if that zero is sharp. The strongest peak of energy loss can lie far higher."], "values": {"unscreened_plasma_energy_of_free_electrons_eV": 3.23, "least_unscreened_plasma_energy_over_polarisations_eV": 3.08, "polarisation_of_plasmon_and_onset": "none, as they are those of the mean ε", "lowest_plasmon_eV": 0.87, "interband_onset_eV": null, "width_of_clear_window_above_plasmon_eV": 0.0, "reflectance_percent": {"450 nm": 37, "550 nm": 38, "633 nm": 37, "650 nm": 37}, "permittivity_at_633_nm": {"ε1": 10, "ε2": 9.9}, "interband_ε2": {"0.5 eV": 2.1, "0.75 eV": 0.99, "1 eV": 1.7, "1.25 eV": 5.5, "1.5 eV": 6.6, "2 eV": 10, "3 eV": 10, "5 eV": 9.7}, "colour_CIELAB": {"L*": 68, "a*": -1, "b*": 0, "C*": 1}, "sunlight_absorbed_by_an_opaque_piece_percent": 62, "daylight_through_a_10_nm_film_percent": 37, "width_of_hyperbolic_range_eV": 0.0, "absorption_of_a_small_sphere_in_water_um2_per_um3": {"400 to 700 nm": 12, "700 to 1350 nm": 4.7}, "mean_interband_ε2_from_800_to_2500_nm": 3.2}, "structure": {"cell": {"a": 4.316, "b": 6.107, "c": 21.553}, "sites": [["Y", "2a", 0, 0, 0], ["Y", "4i", 0, 0, 0.2009], ["Y", "4i", 0, 0, 0.4028], ["Sb", "4j", 0.5, 0, 0.0991], ["Sb", "4j", 0.5, 0, 0.3027], ["Se", "2d", 0.5, 0, 0.5]], "relaxed_in": "r²SCAN+rVV10", "starting_structure": "a calculated one from the Alexandria database"}, "ground_state": {"method": "r²SCAN+rVV10", "program": "dft", "energy_above_hull_meV_per_atom": 4, "magnetic_order": "none"}, "notes_on_the_results": {"notes": ["The free electrons' plasma energy is 3.23 eV (3.3 along a, 3.3 along b and 3.1 along c). With the transitions between bands, the lowest plasmon lies at 0.87 eV, where the mean ε₁ rises through zero and ε₂, with the free electrons' part, is 2.6. With such a loss a zero counts only if its width is under a fifth of its energy, and this one's width is 0.12 eV, which depends on the assumed damping. By axis, the lowest plasmons are: 0.87 eV along a, 0.86 eV along b and 0.90 eV along c.", "Up to 8 eV, the mean ε₂ of the transitions between bands has a local peak of 11 at 2.6 eV. It is already over 1 at 0.3 eV, the lowest energy that is looked at, so no onset is given. It is over 1 at the plasmon, so no clear window, in which it would stay under 1, opens there.", "Between 0.5 and 5 eV, a small sphere of it in water absorbs with its most prominent peak at 0.80 eV, where its cross-section for each volume is 28 μm² per μm³ and ε is −3.3 + 2.7i for the polarisation that absorbs most. By 5 eV that cross-section has risen further, to 47. The sphere's plasmon needs ε₁ near −3.5 and a small ε₂.", "From 5.01 eV to 5.28 eV, ε₁ is negative for one polarisation and positive for another. But to count as hyperbolic it has to be larger in size than ε₂ in both, and no such range is 0.05 eV wide. Within that stretch it comes nearest at 5.11 eV, where ε is 0.64 + 9.7i along a, −0.58 + 9.2i along b and −0.25 + 9.4i along c."]}, "run_times": {"this_property": ["r²SCAN+rVV10 single point with independent-particle optics (10 atoms, 240 k-points, 103 empty bands, k·p interpolation between the k-points): 9.8 min on 16 vCPUs (AMD EPYC)."]}}